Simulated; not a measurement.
{"formula": "MgHg3Te4", "space_group": "P-43m", "property": "orbital make-up of the electronic states", "method": {"name": "r²SCAN+rVV10, with Löwdin's projections of the states", "program": "our DFT code", "known_error": "In our tests on 61 crystals, our DFT code and VASP agreed within 0.05 eV on a centre and 1 point on a share nine times in ten, but another choice of orbitals often changes a share by 10 to 60% of itself, and typically moves a centre by 0.1 eV, or by 0.3 for an early metal's d and 0.7 for a metal's p."}, "notes": ["Our DFT code projects the states on free atoms' orbitals, made orthogonal by Löwdin's method, and our own script averages over energy, so counts and shares are approximate.", "A shell's centre is the mean energy of the middle 80% of its filled states, over all its element's atoms, and its marks are the means around their 10% and 90% points. Its count includes its share of the bonds, so a formally empty shell has one too.", "Energies are from the valence-band top, and states are counted down to −17 eV. A shell may have gaps between its marks, so its centre is a mean and needn't be a level. Weight in a distant band can pull a mark far out, and the centre too.", "The shares of the highest filled and the lowest empty state are means over any states that are degenerate with them. Those within 0.3 eV can differ, since a flatter band nearby can outweigh that state.", "These states are calculated without spin–orbit coupling, which would split Hg 5d and Te 5p, and could mix or swap the make-up of the band edges.", "The remaining notes are on the crystal's structure and ground state.", "The ground state's two gaps alone don't show whether spin–orbit coupling has inverted the bands.", "With spin–orbit coupling a gap in r²SCAN+rVV10 is usually too narrow, unless the bands are inverted, so it needn't be nearer the real one than the gap without."], "caution": "Some of these results are doubtful; see the notes after them.", "structure": {"cell": {"a": 6.504}, "sites": [["Mg", "1a", 0, 0, 0], ["Hg", "3c", 0, 0.5, 0.5], ["Te", "4e", 0.2473, 0.2473, 0.2473]], "relaxed_in": "r²SCAN+rVV10", "starting_structure": "a calculated one, made by putting other elements into a structure from the Materials Project or the Crystallography Open Database and relaxing it with the learned potential PET-OMat"}, "values": {"filled_shells": {"Hg 5d": {"electrons_per_atom": 10.0, "centre_eV": -6.79, "lower_mark_eV": -7.1, "upper_mark_eV": -6.0}, "Te 5s": {"electrons_per_atom": 1.9, "centre_eV": -11.05, "lower_mark_eV": -11.4, "upper_mark_eV": -7.6}, "Te 5p": {"electrons_per_atom": 5.0, "centre_eV": -2.17, "lower_mark_eV": -5.4, "upper_mark_eV": -0.7}}, "shares_within_0.3_eV_of_the_valence_band_top_percent": {"Te 5p": 89, "Hg 5d": 7, "the rest": 4}, "shares_within_0.3_eV_of_the_conduction_band_bottom_percent": {"Te 5s": 22, "Te 5p": 19, "Hg 5d": 1, "the rest": 58}, "shares_of_the_highest_filled_state_percent": {"Te 5p": 90, "Hg 5d": 8, "the rest": 3}, "shares_of_the_lowest_empty_state_percent": {"Te 5s": 26, "Te 5p": 8, "the rest": 65}}, "ground_state": {"method": "r²SCAN+rVV10", "program": "our DFT code", "energy_above_hull_meV_per_atom": 13, "magnetic_order": "none"}, "notes_on_the_results": {"notes": ["At the conduction-band bottom the band is so light that few k-points lie near it, so the shares within 0.3 eV of it may be off by 10 points.", "The rest of the states lies in shells that aren't named, such as most elements' outer s, or in no orbital, as between the atoms. At the conduction-band bottom it is so large that the named shells are a poor description. Most metals' empty p shells aren't projected on, so their neighbours' counts and shares take in part of that weight.", "The remaining notes are on the crystal's structure and ground state.", "In r²SCAN+rVV10, a gap as narrow as this crystal's is often half the real one, or less."]}, "run_times": {"this_property": ["Our DFT code, r²SCAN+rVV10 single point with density of states (8 atoms, 5×5×5 k-mesh, 9×9×9 k-mesh for the density of states): 17 s on 16 vCPUs (Intel Xeon)."]}}